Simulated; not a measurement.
{"formula": "Rb2HgSnTe4", "space_group": "I-42m", "property": "shifts of the vibrations at Γ with pressure", "method": {"name": "harmonic modes at Γ, from force constants by displacements in r²SCAN+rVV10, in cells with 2% less and more volume, with the shape and atoms relaxed", "program": "The DFT code, with our own scripts for the modes and their slopes", "known_error": "In our tests on 14 insulators without moments, half of 62 measured slopes, all under 10 cm⁻¹ per GPa, were met within 0.4, and nine in ten within 1.1."}, "notes": ["A Grüneisen parameter is −d ln ν/d ln V, and a slope is that times the frequency over the bulk modulus, both at zero pressure and 0 K.", "Under 50 cm⁻¹ neither a Grüneisen parameter nor a slope counts as a value, since a small error in the forces can change them much.", "In our tests, two codes' Grüneisen parameters differed by up to 0.15 for lines above 170 cm⁻¹, and mostly by up to 0.4 for those from 90 to 150, and none under 90 was compared. For a line near 90 cm⁻¹ that pressure softens fast, they were −5.9 and −4.4.", "Polar modes are taken at their transverse frequencies.", "The values leave out spin–orbit coupling.", "The remaining notes are on the crystal's structure and ground state.", "Without spin–orbit coupling, a narrow gap in r²SCAN+rVV10 of a compound of Sb, Te, Hg or Tl can be too wide as well as too narrow.", "With spin–orbit coupling a gap in r²SCAN+rVV10 is usually too narrow, so it needn't be nearer the real one than the gap without."], "structure": {"cell": {"a": 8.789, "c": 7.418}, "sites": [["Rb", "4c", 0, 0.5, 0], ["Hg", "2a", 0, 0, 0], ["Sn", "2b", 0, 0, 0.5], ["Te", "8i", 0.1726, 0.1726, 0.2615]], "relaxed_in": "r²SCAN+rVV10", "starting_structure": "a measured one from the Crystallography Open Database"}, "values": {"highest_mode_slope_cm-1_per_GPa": 2.9, "highest_mode_gruneisen_parameter": 0.31, "least_gruneisen_parameter_of_modes_from_50_cm-1": 0.1, "modes": [{"frequency_cm-1": 29, "symmetry": "E", "allowed_in": "Raman and infrared", "gruneisen_parameter": null, "slope_cm-1_per_GPa": null, "kinetic_energy_and_motion": "Hg 49%, Te 29%, Rb 15%"}, {"frequency_cm-1": 53, "symmetry": "A2", "allowed_in": "neither Raman nor infrared", "gruneisen_parameter": 0.5, "slope_cm-1_per_GPa": 1.3, "kinetic_energy_and_motion": "Te 78%, Rb 22%"}, {"frequency_cm-1": 59, "symmetry": "E", "allowed_in": "Raman and infrared", "gruneisen_parameter": 0.5, "slope_cm-1_per_GPa": 1.4, "kinetic_energy_and_motion": "Te 48%, Rb 29%, Sn 23%"}, {"frequency_cm-1": 62, "symmetry": "B2", "allowed_in": "Raman and infrared", "gruneisen_parameter": 2.3, "slope_cm-1_per_GPa": 7.1, "kinetic_energy_and_motion": "Rb 78%, Hg 16%"}, {"frequency_cm-1": 63, "symmetry": "E", "allowed_in": "Raman and infrared", "gruneisen_parameter": 2.3, "slope_cm-1_per_GPa": 7.2, "kinetic_energy_and_motion": "Rb 71%, Hg 17%"}, {"frequency_cm-1": 77, "symmetry": "B2", "allowed_in": "Raman and infrared", "gruneisen_parameter": 0.1, "slope_cm-1_per_GPa": 0.2, "kinetic_energy_and_motion": "Te 47%, Hg 32%, Sn 19%"}, {"frequency_cm-1": 78, "symmetry": "B1", "allowed_in": "Raman", "gruneisen_parameter": 1.5, "slope_cm-1_per_GPa": 5.9, "kinetic_energy_and_motion": "Te 100%"}, {"frequency_cm-1": 94, "symmetry": "E", "allowed_in": "Raman and infrared", "gruneisen_parameter": 1.8, "slope_cm-1_per_GPa": 8.4, "kinetic_energy_and_motion": "Te 70%, Rb 17%; stretches Hg–Te"}, {"frequency_cm-1": 100, "symmetry": "E", "allowed_in": "Raman and infrared", "gruneisen_parameter": 2.2, "slope_cm-1_per_GPa": 10.9, "kinetic_energy_and_motion": "Rb 50%, Te 49%"}, {"frequency_cm-1": 103, "symmetry": "A1", "allowed_in": "Raman", "gruneisen_parameter": 0.7, "slope_cm-1_per_GPa": 3.4, "kinetic_energy_and_motion": "Te 100%; stretches Hg–Te"}, {"frequency_cm-1": 104, "symmetry": "A2", "allowed_in": "neither Raman nor infrared", "gruneisen_parameter": 1.9, "slope_cm-1_per_GPa": 9.7, "kinetic_energy_and_motion": "Rb 78%, Te 22%"}, {"frequency_cm-1": 112, "symmetry": "B2", "allowed_in": "Raman and infrared", "gruneisen_parameter": 0.8, "slope_cm-1_per_GPa": 4.4, "kinetic_energy_and_motion": "Te 59%, Hg 30%; stretches Hg–Te"}, {"frequency_cm-1": 130, "symmetry": "A1", "allowed_in": "Raman", "gruneisen_parameter": 0.2, "slope_cm-1_per_GPa": 1.6, "kinetic_energy_and_motion": "Te 100%"}, {"frequency_cm-1": 177, "symmetry": "E", "allowed_in": "Raman and infrared", "gruneisen_parameter": 0.31, "slope_cm-1_per_GPa": 2.7, "kinetic_energy_and_motion": "Sn 56%, Te 43%; stretches Sn–Te"}, {"frequency_cm-1": 189, "symmetry": "B2", "allowed_in": "Raman and infrared", "gruneisen_parameter": 0.31, "slope_cm-1_per_GPa": 2.9, "kinetic_energy_and_motion": "Sn 58%, Te 39%; stretches Sn–Te"}], "bulk_modulus_GPa": 20, "percent_change_of_axes_for_1_percent_of_volume": {"a": 0.38, "c": 0.25}}, "ground_state": {"method": "r²SCAN+rVV10", "program": "dft", "energy_above_hull_meV_per_atom": 0, "magnetic_order": "none"}, "notes_on_the_results": {"notes": ["A separate calculation of its harmonic spectrum, by frozen waves, found no imaginary mode at its own wavevectors."]}, "run_times": {"this_property": ["r²SCAN+rVV10 relaxation in a fixed cell, 5 runs (8 atoms, 5×5×5 k-mesh): from 7 s (1 step) to 19 s (3 steps) on 16 vCPUs (AMD EPYC), summing to 56 s.", "r²SCAN+rVV10 finite-difference Γ-point phonons with their ground state, 4 runs (8 atoms): from 93 s (5×5×5 k-mesh) to 4.3 min (7×7×7 k-mesh) on 16 vCPUs, summing to 11 min.", "Together these used 3.1 vCPU-hours."]}}